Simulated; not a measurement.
{"formula": "SnO2", "space_group": "Pbcn", "property": "electric field gradients and quadrupole couplings", "method": {"name": "r²SCAN", "program": "dft", "known_error": "In our tests on 74 crystals, 83 quadrupole couplings of various elements lay typically 10% from the measured ones, and within 25% four times in five, though small ones can be far off."}, "notes": ["The gradients are for atoms at rest. Vzz is the tensor's principal value of largest size. A coupling is the size of eQVzz/h, for the isotope's tabulated quadrupole moment Q (Stone, IAEA, INDC(NDS)-0833, 2021). A site's number counts its element's sites in the structure's order.", "Spin–orbit coupling is left out, which can move the gradients at and beside Sn. In our tests it moved some heavy elements' by next to nothing, and Bi's in Bi₂Se₃ by over half.", "The remaining notes are on the crystal's structure and ground state.", "A real form can lie above another if it is made at high pressure or temperature. DFT can also misrank two forms, as r²SCAN puts rutile above anatase, and hcp Co above bcc.", "The gap of an oxide of Zn, Cd, In or tetravalent Sn in r²SCAN is often half the real one."], "values": {"sites": {"Sn1": {"Vzz_1e21_V_per_m2": -3.7, "asymmetry": 0.01}, "Sn2": {"Vzz_1e21_V_per_m2": 5.23, "asymmetry": 0.75}, "O1": {"Vzz_1e21_V_per_m2": -10.5, "asymmetry": 0.1, "Vzz_axis": "at 86° to its shortest bond (to Sn)", "isotope": "17O", "quadrupole_coupling_size_MHz": 6.51, "highest_NQR_line_MHz": 1.95}, "O2": {"Vzz_1e21_V_per_m2": -10.4, "asymmetry": 0.15, "Vzz_axis": "at 85° to its shortest bond (to Sn)", "isotope": "17O", "quadrupole_coupling_size_MHz": 6.44, "highest_NQR_line_MHz": 1.92}, "O3": {"Vzz_1e21_V_per_m2": -10.5, "asymmetry": 0.39, "Vzz_axis": "at 85° to its shortest bond (to Sn)", "isotope": "17O", "quadrupole_coupling_size_MHz": 6.53, "highest_NQR_line_MHz": 1.91}}}, "structure": {"cell": {"a": 4.721, "b": 5.758, "c": 15.903}, "sites": [["Sn", "4c", 0, 0.0297, 0.25], ["Sn", "8d", 0.0028, 0.3476, 0.084], ["O", "8d", 0.2082, 0.3745, 0.5294], ["O", "8d", 0.2128, 0.0719, 0.3622], ["O", "8d", 0.2271, 0.3035, 0.1949]], "relaxed_in": "r²SCAN", "starting_structure": "a calculated one from the Materials Project"}, "ground_state": {"method": "r²SCAN", "program": "dft", "energy_above_hull_meV_per_atom": 11, "magnetic_order": "none"}, "notes_on_the_results": {"notes": ["By Löwdin's projections, O1's p orbital along the axis of Vzz holds 1.88 electrons, and the two across it 1.61 each on average; O2's p orbital along the axis of Vzz holds 1.88 electrons, and the two across it 1.61 each on average; O3's p orbital along the axis of Vzz holds 1.88 electrons, and the two across it 1.61 each on average. These counts move charge from anions to cations, so they compare only between sites with like neighbours, and to about 0.03 electron. In our tests such counts followed large changes of a gradient, but not always those of about 10%.", "The remaining notes are on the crystal's structure and ground state.", "The crystal lies 11 meV per atom above another structure of this formula, one from the Materials Project in space group P4_2/mnm."]}, "run_times": {"this_property": ["r²SCAN single point with electric field gradients (36 atoms, 100 k-points): 11 s on 16 vCPUs (AMD EPYC).", "r²SCAN single point (36 atoms, 100 k-points): 22 s on 16 vCPUs (AMD EPYC).", "Together these used 8.8 vCPU-minutes."]}}